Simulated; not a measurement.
{"property": "hyperfine couplings of a paramagnetic defect, as ESR and ENDOR would see them", "host": "silicon", "formula": "Si", "defect": "an interstitial Zn", "symbol": "Zn_i", "charge": 1, "spin_S": "1/2", "method": "Every coupling is calculated by DFT, and not measured, in the plane-wave PAW program VASP 6.6.1 (a patched build), with the tensors as in Szász, Hornos, Marsman and Gali (Phys. Rev. B 88, 075202). Each is under its method's name: the screened hybrid HSE06; DD-PBE0, an unscreened hybrid with a share of 1/ε∞ = 0.089 of exact exchange (with ε∞ from HSE06 in our DFT code); the meta-GGA r²SCAN; or the GGA PBEsol. With less exact exchange a trapped carrier tends to spread further. The cell has 216 sites, on r²SCAN's lattice from our DFT code, with the Γ point alone, a cutoff of 400 eV and the PAW files Si_GW and Zn_GW. The starting structure and the spin came from an earlier search over sites, shapes and spins, in r²SCAN and HSE06 in our DFT code. HSE06 relaxed it at that spin, aiming at forces under 0.05 eV/Å. Each method was then made self-consistent at that one structure and spin, from HSE06's orbitals. To show the one k-point's error, which is probably smaller in the hybrids, PBEsol was also run on a 2×2×2 Monkhorst–Pack mesh. It leaves out the frozen core's polarisation at Si and Zn. The calculation is scalar-relativistic, with no spin–orbit coupling, and so has no g shift and no orbital term. It has no vibrations either. Nuclear spins, moments and abundances are from EasySpin's table, after Stone (IAEA INDC(NDS)-0658 and 0650). For Zn the quadrupole moment is from Stone's later table (INDC(NDS)-0833).", "lab_check": "For nuclei other than transition-metal guests' own, the method passed its check against 73 measured couplings of 45 centres: HSE06's median error in a coupling's size was 7%, with 65 within 30%. DD-PBE0's was 7%, r²SCAN's 10% and PBEsol's 19%. HSE06's median error in 16 measured quadrupole couplings' sizes was 8%, and 58 of 71 centres had the point group of their source's model. Signs weren't checked, and many of the measured values were read from abstracts or from others' tables. Another 8 measured centres have no finished calculation.", "known_error": "In tests in HSE06 on a few centres, the largest coupling of the atom with the most spin changed by up to 7% in a cell twice as large (5 centres, in SiC, AlN, Si₃N₄ and HfO₂), by up to 3% with a higher cutoff and finer grids (9 centres), and by under 1% when relaxed further (10). In the first two of those tests, weaker couplings changed by up to 11% and 6%. All of those were at the Γ point. For five more centres in smaller cells of InGaZnO₄, In₂O₃ and ZnO, three of them at a mean-value point, the higher cutoff and finer grids changed none by over 4%. In narrower gaps the spin reaches further, and the errors are larger: for Se⁺ in Si, in PBEsol, 512 sites on a mesh changed the nearest Si's coupling by about 20%, and a weaker one by over a factor of two. Each PAW file was tested on a few small radicals or free ions, against all-electron X2C in PySCF in the same functional, with the coupling's operator by our own code. Each isotope below has VASP's error in a for the worst test with s-like spin, and for the worst with pure p or d spin, whose a comes from polarisation alone, where there was such a test. Those errors are percentages of the all-electron HSE06 value, and a positive one lies on the side away from zero. With p or d spin, much of r²SCAN's and PBEsol's difference from HSE06 in a is this error in the core's treatment, so b and the atoms' spins compare the functionals more fairly. The field gradients weren't tested in that way. Quadrupole couplings of B, Zn, Ga, Ge and In may be somewhat off. Searching 47 defects again, with three times the random moves, found a state that was over 0.1 eV lower at 5 of their 154 stable charges (3%), all in oxides.", "definitions": "Couplings are for H = S·A·I, with the state's whole spin S, and include the sign of the isotope's magnetic moment. The isotropic part a is the contact term. The axial part b is half of the dipolar principal value of largest size, so an axial tensor has a + 2b along its axis and a − b across it. At g = 2, 28.0 MHz splits a line by 1 mT. Vzz is the electric field gradient's principal value of largest size, and η is |Vxx − Vyy|/|Vzz|. In the methods other than HSE06, b and Vzz are from the principal values whose axes lie nearest to HSE06's. An atom's spin is the net spin, in electrons, of all the space that is nearer to it than to any other atom, so a vacancy's is shared among its neighbours. The parts by angular momentum are those within its PAW sphere, which misses much of a diffuse orbital and can take in some of a neighbour's. Places are in Å from the defect's middle. They and the axes are in the Cartesian frame of the primitive cell below. A small v is a vacancy.", "notes": ["In HSE06 12% of the net spin lies on the half of the cell's atoms that are furthest from the defect and from its main spins, so its couplings probably depend on the cell's size."], "structure_in_HSE06": {"in_words": "One Zn lies between the sites, with 10 Si at 2.47 to 2.77 Å.", "atoms_as_element_x_y_z_spin": ["Zn 0.00 0.00 0.00 0.20", "Si 1.42 -1.42 1.42 0.02", "Si 1.42 1.43 -1.42 0.02", "Si -1.42 1.43 1.42 0.02", "Si -1.43 -1.42 -1.43 0.02", "Si 0.00 -2.76 0.00 0.02", "Si 0.00 0.00 2.76 0.02", "Si 2.76 0.00 0.00 0.02", "Si -2.76 0.00 0.00 0.02", "Si 0.00 0.00 -2.76 0.02", "Si 0.00 2.77 0.00 0.02"]}, "spin_on_all_atoms_by_element": {"HSE06": {"Si": 0.8, "Zn": 0.2}, "DD-PBE0": {"Si": 0.82, "Zn": 0.18}, "r²SCAN": {"Si": 0.82, "Zn": 0.18}, "PBEsol": {"Si": 0.84, "Zn": 0.16}, "PBEsol on the mesh": {"Si": 0.84, "Zn": 0.16}}, "isotopes": {"⁶⁷Zn": {"I": "5/2", "γ/2π_MHz/T": 2.669, "Q_barn": 0.122, "natural_abundance_percent": 4.1, "tests_on_radicals": {"with s-like spin": {"all_electron_a_in_HSE06_MHz": 577, "VASP's_error_percent": {"HSE06": -2, "r²SCAN": -1, "PBEsol": 0}}, "VASP's_error_in_b_in_HSE06_percent": 3}}, "²⁹Si": {"I": "1/2", "γ/2π_MHz/T": -8.465, "natural_abundance_percent": 4.6832, "tests_on_radicals": {"with s-like spin": {"all_electron_a_in_HSE06_MHz": -416, "VASP's_error_percent": {"HSE06": 1, "r²SCAN": -5, "PBEsol": 2}}, "with pure p spin": {"all_electron_a_in_HSE06_MHz": -145, "VASP's_error_percent": {"HSE06": 3, "r²SCAN": -15, "PBEsol": 8}}, "VASP's_error_in_b_in_HSE06_percent": -1}}}, "about_the_shells": "No symmetry was imposed on the runs. The approximate point group has those of the crystal's operations that keep the nearby atoms within 0.07 Å (0.2 Å in a flexible network, if its bonds match), and the main spins and their couplings within 15%, in HSE06 or on a mesh if one was run. Spins and tensors are averaged over it, since the supercell and its k-point often have less symmetry than the defect. Where they split like nuclei by more than that, the group found is too low. A shell is the nuclei of one element that lie about as far from the defect's middle and whose principal values match within about 5% of the largest, by symmetry or by chance. Its values are their mean, and its place, neighbours and axis are those of one of them. Only the defect's own atoms, those with the most spin and the most strongly coupled are given, and none that lies nearly as close to the defect's image in the next cell. The values are for one frozen structure, whose spin can be gathered on fewer atoms than ESR finds. A real centre that hops or tunnels between like distortions shows their average, and one on another of the host's sites may differ.", "approximate_point_group": "Td", "shells": [{"nucleus": "⁶⁷Zn", "count": 1, "role": "the defect's own and the one with the most spin in HSE06", "place_Å": "0.00 0.00 0.00", "neighbours": "10 Si at 2.47 to 2.77 Å", "spin_on_each_atom": {"HSE06": 0.196, "DD-PBE0": 0.178, "r²SCAN": 0.182, "PBEsol": 0.157, "PBEsol on the mesh": 0.163}, "spin_in_its_sphere_in_HSE06": {"s": 0.158, "p": 0.008, "d": -0.004}, "isotropic_a_MHz": {"HSE06": 727, "DD-PBE0": 676, "r²SCAN": 691, "PBEsol": 603, "PBEsol on the mesh": 631}, "axial_b_MHz": {"HSE06": 0.0, "DD-PBE0": 0.0, "r²SCAN": 0.0, "PBEsol": 0.0, "PBEsol on the mesh": 0.0}, "principal_values_in_HSE06_MHz": [727, 727, 727], "quadrupole_coupling_eQVzz/h_MHz": {"HSE06": 0.0, "DD-PBE0": 0.0, "r²SCAN": 0.0, "PBEsol": 0.0, "PBEsol on the mesh": 0.0}}, {"nucleus": "²⁹Si", "count": 4, "place_Å": "-2.79 -2.78 -2.79", "from_the_nearest_atom_with_the_most_spin_Å": 4.83, "neighbours": "4 Si at 2.35 to 2.36 Å", "spin_on_each_atom": {"HSE06": 0.045, "DD-PBE0": 0.043, "r²SCAN": 0.046, "PBEsol": 0.039, "PBEsol on the mesh": 0.04}, "spin_in_its_sphere_in_HSE06": {"s": 0.007, "p": 0.016}, "isotropic_a_MHz": {"HSE06": -65.7, "DD-PBE0": -61.2, "r²SCAN": -65.9, "PBEsol": -58.3, "PBEsol on the mesh": -56.5}, "axial_b_MHz": {"HSE06": -5.04, "DD-PBE0": -4.82, "r²SCAN": -4.96, "PBEsol": -4.24, "PBEsol on the mesh": -4.61}, "principal_values_in_HSE06_MHz": [-75.8, -60.7, -60.7], "axis_of_b_in_HSE06": "0.58 0.58 0.58"}, {"nucleus": "²⁹Si", "count": 4, "place_Å": "-1.43 -1.42 -1.43", "from_the_nearest_atom_with_the_most_spin_Å": 2.47, "spin_on_each_atom": {"HSE06": 0.024, "DD-PBE0": 0.024, "r²SCAN": 0.024, "PBEsol": 0.024, "PBEsol on the mesh": 0.026}, "spin_in_its_sphere_in_HSE06": {"s": 0.006, "p": -0.003, "d": 0.007}, "isotropic_a_MHz": {"HSE06": -52.4, "DD-PBE0": -51.2, "r²SCAN": -48.9, "PBEsol": -48.5, "PBEsol on the mesh": -44.0}, "axial_b_MHz": {"HSE06": 1.03, "DD-PBE0": 0.65, "r²SCAN": 1.13, "PBEsol": 0.25, "PBEsol on the mesh": 0.16}, "principal_values_in_HSE06_MHz": [-53.4, -53.4, -50.3], "axis_of_b_in_HSE06": "0.58 0.58 0.58"}, {"nucleus": "²⁹Si", "count": 6, "place_Å": "-2.76 0.00 0.00", "from_the_nearest_atom_with_the_most_spin_Å": 2.76, "spin_on_each_atom": {"HSE06": 0.016, "DD-PBE0": 0.016, "r²SCAN": 0.015, "PBEsol": 0.016, "PBEsol on the mesh": 0.018}, "spin_in_its_sphere_in_HSE06": {"s": 0.003, "p": 0.001, "d": 0.002}, "isotropic_a_MHz": {"HSE06": -26.3, "DD-PBE0": -25.5, "r²SCAN": -24.8, "PBEsol": -25.0, "PBEsol on the mesh": -23.3}, "axial_b_MHz": {"HSE06": -0.43, "DD-PBE0": -0.57, "r²SCAN": -0.32, "PBEsol": -0.66, "PBEsol on the mesh": -0.88}, "principal_values_in_HSE06_MHz": [-27.1, -26.2, -25.4]}, {"nucleus": "²⁹Si", "count": 4, "place_Å": "-2.73 -2.72 2.73", "from_the_nearest_atom_with_the_most_spin_Å": 4.72, "neighbours": "4 Si at 2.35 to 2.36 Å", "spin_on_each_atom": {"HSE06": 0.002, "DD-PBE0": 0.002, "r²SCAN": 0.002, "PBEsol": 0.003, "PBEsol on the mesh": 0.003}, "spin_in_its_sphere_in_HSE06": {"s": 0.002}, "isotropic_a_MHz": {"HSE06": -14.4, "DD-PBE0": -15.3, "r²SCAN": -15.7, "PBEsol": -17.9, "PBEsol on the mesh": -18.2}, "axial_b_MHz": {"HSE06": -0.25, "DD-PBE0": -0.23, "r²SCAN": -0.31, "PBEsol": -0.2, "PBEsol on the mesh": -0.15}, "principal_values_in_HSE06_MHz": [-14.9, -14.2, -14.2], "axis_of_b_in_HSE06": "0.58 0.58 -0.58"}, {"nucleus": "²⁹Si", "count": 12, "place_Å": "-1.37 4.10 -1.37", "from_the_nearest_atom_with_the_most_spin_Å": 4.54, "neighbours": "4 Si at 2.35 to 2.36 Å", "spin_on_each_atom": {"HSE06": 0.01, "DD-PBE0": 0.01, "r²SCAN": 0.01, "PBEsol": 0.01, "PBEsol on the mesh": 0.01}, "spin_in_its_sphere_in_HSE06": {"p": 0.002}, "isotropic_a_MHz": {"HSE06": -3.06, "DD-PBE0": -2.5, "r²SCAN": -2.96, "PBEsol": -1.96, "PBEsol on the mesh": -3.13}, "axial_b_MHz": {"HSE06": -0.94, "DD-PBE0": -0.92, "r²SCAN": -1.0, "PBEsol": -0.84, "PBEsol on the mesh": -0.83}, "principal_values_in_HSE06_MHz": [-4.93, -2.18, -2.06], "axis_of_b_in_HSE06": "0.70 -0.16 0.70"}, {"nucleus": "²⁹Si", "count": 12, "place_Å": "-1.36 6.81 6.81", "from_the_nearest_atom_with_the_most_spin_Å": 9.73, "neighbours": "4 Si at 2.35 to 2.36 Å", "spin_on_each_atom": {"HSE06": 0.004, "DD-PBE0": 0.004, "r²SCAN": 0.005, "PBEsol": 0.005, "PBEsol on the mesh": 0.004}, "spin_in_its_sphere_in_HSE06": {"p": 0.001}, "isotropic_a_MHz": {"HSE06": -2.81, "DD-PBE0": -2.82, "r²SCAN": -3.0, "PBEsol": -2.9, "PBEsol on the mesh": -3.76}, "axial_b_MHz": {"HSE06": -0.28, "DD-PBE0": -0.3, "r²SCAN": -0.32, "PBEsol": -0.3, "PBEsol on the mesh": -0.16}, "principal_values_in_HSE06_MHz": [-3.38, -2.59, -2.47], "axis_of_b_in_HSE06": "0.95 0.23 0.23"}, {"nucleus": "²⁹Si", "count": 4, "place_Å": "-4.09 4.09 -4.09", "from_the_nearest_atom_with_the_most_spin_Å": 7.08, "neighbours": "4 Si at 2.36 Å", "spin_on_each_atom": {"HSE06": 0.001, "DD-PBE0": 0.001, "r²SCAN": 0.0, "PBEsol": 0.001, "PBEsol on the mesh": 0.0}, "isotropic_a_MHz": {"PBEsol": -2.99, "PBEsol on the mesh": -0.42}, "axial_b_MHz": {"HSE06": 0.01, "DD-PBE0": 0.01, "r²SCAN": 0.01, "PBEsol": 0.0, "PBEsol on the mesh": 0.01}, "principal_values_in_HSE06_MHz": [-2.48, -2.48, -2.46]}], "agreement_between_methods": {"about": "Each is against HSE06. The overlap is 1 − Σ|s − s′|/Σ(|s| + |s′|) over all atoms, and is 1 where their spins are the same. The counts and the mean are over the shells above that have a principal value of 5 MHz or more in HSE06, and the mean is of the changes' sizes, in the principal value whose axis lies nearest to that of HSE06's largest.", "DD-PBE0": {"overlap_of_the_atoms'_spins": 0.97, "shells_with_the_same_sign_of_a": "5 of 5", "same_strongest_shell": true, "mean_change_in_the_largest_principal_value_percent": 5}, "r²SCAN": {"overlap_of_the_atoms'_spins": 0.98, "shells_with_the_same_sign_of_a": "5 of 5", "same_strongest_shell": true, "mean_change_in_the_largest_principal_value_percent": 5}, "PBEsol": {"overlap_of_the_atoms'_spins": 0.93, "shells_with_the_same_sign_of_a": "5 of 5", "same_strongest_shell": true, "mean_change_in_the_largest_principal_value_percent": 13}}, "host_crystal": {"space_group": "Fd-3m", "primitive_cell_Å": ["0.0000 2.7221 -2.7221", "-2.7221 -2.7221 0.0000", "0.0000 2.7221 2.7221"], "supercell_matrix": [[-3, -6, -3], [-3, 0, 3], [-3, 0, -3]], "nearest_image_Å": 16.3}, "run_times": ["a rough start in PBEsol or PBEsol+U, an HSE06 relaxation, and the couplings in HSE06 and then in the three other methods, and in PBEsol on a mesh, in VASP (217 atoms): 5,295 s on 32 vCPUs (Intel Xeon)."]}